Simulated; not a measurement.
{"formula": "Sr2Ag4In5", "space_group": "Immm", "property": "Bader charges", "method": {"name": "r²SCAN, with Bader's analysis of the density", "program": "our DFT code", "known_error": "In our tests on over 100 crystals, our DFT code's and VASP's mean charges of an element differed by 0.01 e in the median, and by about 0.3 e at most, in perchlorates, where our DFT code's match a calculation with all the electrons."}, "notes": ["Sites are numbered by element in the order of the structure's list, and are given only where an element's atoms differ by 0.05 e or more.", "A Bader charge is not an oxidation state: in a salt it's usually smaller, and in an alloy it also counts how the atoms share the space.", "Our own script averages the atoms' charges, and gives any maximum of the density on a bond between two like atoms of a non-metal or metalloid to those atoms.", "Electrons between the atoms, as in an electride, count as an atom's unless the density has a maximum there."], "values": {"mean_charges_e": {"Sr": 1.35, "Ag": -0.52, "In": -0.13}, "charges_of_unlike_sites_e": {"In1": -0.27, "In2": -0.09}, "mean_basin_volumes_Å3": {"Sr": 20.1, "Ag": 23.5, "In": 26.8}}, "structure": {"cell": {"a": 6.068, "b": 9.236, "c": 9.578}, "sites": [["Sr", "4i", 0, 0, 0.2144], ["Ag", "8l", 0, 0.3392, 0.2536], ["In", "2b", 0, 0.5, 0.5], ["In", "8n", 0.2499, 0.3147, 0]], "relaxed_in": "r²SCAN", "starting_structure": "a calculated one from the Alexandria database"}, "ground_state": {"method": "r²SCAN", "program": "our DFT code", "energy_above_hull_meV_per_atom": 70, "magnetic_order": "none"}, "run_times": {"this_property": ["Our DFT code, r²SCAN single point with Bader charges (11 atoms, 320 k-points): 34 s on 4 vCPUs (AMD EPYC)."]}}